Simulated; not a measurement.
{"formula": "InGa2N3", "space_group": "Cmc2_1", "property": "point defect", "of": {"defect": "Eu on In's site"}, "method": {"name": "r²SCAN supercell at one k-point, searched from several starting structures in PBEsol, relaxed in VASP, given its energies by single points in our DFT code, corrected for its size, and set against HSE06's band edges", "program": "VASP 6.6.1 for the supercells' structures, with our DFT code for their energies, our DFT code for the band edges and the permittivity, and pydefect 0.10.1 for the correction", "known_error": "Levels of a 4f shell weren't checked against measurement, but in r²SCAN Eu's lay 1.1 and 2.9 eV nearer the valence band, in two crystals, than an empirical model of spectra puts them; formation energies were 0.5 eV off for Schottky and Frenkel pairs, nearly all in halides, and a like calculation of neutral oxygen vacancies was 0.8 eV off. All those tests but the oxygen vacancies' had VASP's energies for the supercells, and not our DFT code's. The cells weren't relaxed again in our DFT code, which would usually change the energies only slightly."}, "notes": ["Charges from +2 to −2 were calculated, in a supercell of 72 atoms whose images lie 9.9 Å apart. There, at one mean-value k-point, away from Γ, VASP relaxed 17 defect structures with PBEsol, and then, with r²SCAN, the best at each charge that the defect held. A relaxation stops, often at its first step in the second functional, once it is predicted to gain under 4 meV more in the first or 8 meV in the second, and that gain is counted. One that runs out of steps may have up to 50 meV left. The size correction (after Kumagai and Oba) uses a static permittivity of 10.6 to 12.0 by axis.", "Where Eu has a partly filled d or f shell, its levels are less sure, since r²SCAN misplaces such a shell. Spin–orbit coupling is left out, though it is strong in the f shell of Eu.", "Each charge's spin was set by Hund's rule. An electron that might trap itself beside it wasn't sought. Only the nearest neighbours are listed, so longer bonds may be left out.", "The remaining notes are on the crystal's structure and ground state.", "The gap in r²SCAN is typically 20 to 30% too narrow, by our tests."], "caution": "Some of these results are doubtful; see the notes after them.", "structure": {"cell": {"a": 9.919, "b": 5.72, "c": 5.335}, "sites": [["In", "4a", 0, 0.1751, 0], ["Ga", "8b", 0.1705, 0.3366, 0.4968], ["N", "4a", 0, 0.1926, 0.5935], ["N", "8b", 0.1804, 0.3467, 0.1304]], "relaxed_in": "r²SCAN", "starting_structure": "a calculated one from the Materials Project"}, "values": {"host_band_gap_eV": 2.16, "stable_charges": [0], "transition_levels": [], "formation_energy_with_fermi_level_at_valence_band_top_eV": {"0": 1.05, "-1": 3.27}, "formation_energy_with_fermi_level_in_mid_gap_eV": 1.05, "growth_for_these_energies": {"chemical_potentials_from_elements_at_0_K_eV": {"Eu": -2.15, "In": 0.0}, "in_equilibrium_with": ["the phases into which the crystal would decompose, in its place", "elemental In", "solid InN from the Materials Project", "solid EuInN from our own calculations"]}, "unpaired_electrons": {"0": 6}}, "ground_state": {"method": "r²SCAN", "program": "our DFT code", "energy_above_hull_meV_per_atom": 12, "magnetic_order": "none"}, "notes_on_the_results": {"notes": ["Aligned by the mean electrostatic potential, HSE06's valence-band top lies 0.53 eV below r²SCAN's, and its conduction-band bottom 0.23 eV above r²SCAN's, whose gap is 1.40 eV with the supercell's settings. Unless it is said below, a deep level stays put while those edges move, so its depth changes by that edge's shift.", "The formation energies and levels are from single points in our DFT code with r²SCAN, at the same k-point, on the structures that VASP relaxed: the perfect cell's and the defect's at charges of 0, −1 and −2. The elements' energies are our DFT code's too, as the chemical potentials are. The structures, the spins and the orbitals that decide which states count are VASP's. So are r²SCAN's own gap and band edges above. Any other structure's energy is VASP's, plus the two codes' difference at the nearest of those charges.", "The defect is neutral at every Fermi level, with no level in the gap. No negative state was found to be stable in the gap (though the crossing (0/−1) lies only 0.06 eV inside the conduction band).", "At a charge of 0, with six unpaired electrons and 97% of the atoms' spin on one Eu, it has 4 N at 2.30 Å, where In had 4 N at 2.16 Å.", "By these energies the crystal can't form from N₂ at 1000 K and 1 bar (−1.03 eV for N), so, of the growths that its competing phases allow, the one that needs the least of that gas is taken, whether or not it is the best. These energies put the crystal 12 meV per atom above its competing phases of other formulas, which is within the functional's error, so it is taken as level with them, which narrows the chemical potentials' range or fixes them.", "With the Fermi level at the valence-band top, the formation energy is 6.91 eV at a charge of −2. By these runs that charge is never stable, and in a larger cell the defect may not keep it."]}, "run_times": {"this_property": ["Our DFT code, r²SCAN single point, 5 runs: from 5 s (12 atoms, 72 k-points) to 55 s (72 atoms, 1 k-point, spin-polarised) on 4 vCPUs (Intel Xeon), summing to 3.1 min.", "Our DFT code, HSE06 single point (12 atoms, 90 k-points): 46 s on 16 vCPUs (AMD EPYC).", "Our DFT code, r²SCAN single point with band energies (12 atoms, 150 k-points, bands at 4 k-points): 10 s on 4 vCPUs (AMD EPYC 9R45).", "Our DFT code, r²SCAN DFPT Γ-point phonons, permittivity and Born charges with their ground state (12 atoms, 144 k-points, 576-point k-mesh for the density and further k-points of its own for the field's response): 6.2 min on 4 vCPUs (AMD EPYC).", "pydefect, finite-size charge corrections, 18 runs: 2 to 4 s each on 4 vCPUs (AMD EPYC), summing to 53 s.", "Its runs, timed or not, include those on the perfect crystal, and any on an element, but not those behind its hull of competing phases."]}}